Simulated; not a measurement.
{"formula": "Sc3AlO", "space_group": "Pm-3m", "property": "surface energy and work function", "of": {"face": "(1 1 1)", "termination": "half a plane of O, with Sc3Al at 1.26 Å beneath it as cut"}, "method": {"name": "r²SCAN on a slab", "program": "dft", "known_error": "In our r²SCAN tests, work functions were 0.2 eV too low on average and up to 0.7 (37 faces of 16 crystals), and five elements' mean surface energies within 21% of measurement; compounds' are untested."}, "notes": ["The surface stress is rough: in our test on one face of a metal, it went from 0.8 to 1.9 N/m with the mesh and the thickness.", "The cut leaves half of one plane on each side, and a face that ends in a whole plane can have very different values.", "The cut breaks 18.1 Sc–Al (3.09 Å), 18.1 Sc–Sc (3.09 Å) and 9.1 Sc–O (2.19 Å) bonds per nm², for the two new faces together.", "The slab is bare and stoichiometric. A learned potential (PET-OMat) chose its cut and starting positions, from which r²SCAN relaxed it. A reconstruction may have been missed, and no other thickness was tried."], "structure": {"cell": {"a": 4.371}, "sites": [["Sc", "3c", 0, 0.5, 0.5], ["Al", "1a", 0, 0, 0], ["O", "1b", 0.5, 0.5, 0.5]], "relaxed_in": "r²SCAN", "starting_structure": "a calculated one, made by putting other elements into a structure from the Materials Project or the Crystallography Open Database and relaxing it with the learned potential PET-OMat", "slab": {"atoms": 60, "thickness_A": 15.1, "surface_cell": {"a": 6.18, "b": 10.71, "gamma": 90.0}}}, "values": {"surface_energy_J_per_m2": 1.44, "work_function_eV": 4.04, "tensile_surface_stress_averaged_over_directions_N_per_m": 0.5, "outer_atoms_move_out_from_slab_middle_A": {"O": -0.31}}, "ground_state": {"method": "r²SCAN", "program": "dft", "energy_above_hull_meV_per_atom": 0, "magnetic_order": "none"}, "notes_on_the_results": {"notes": ["Another cut of this face gives 1.44 J/m², as the mean of its two sides."]}, "run_times": {"this_property": ["The learned potential PET-OMat, first guess at the structure, which DFT may not use (5 atoms): 6 s on 4 vCPUs (Intel Xeon).", "The learned potential PET-OMat, screening and relaxations of candidate slabs, 3 runs (at most 112 atoms): from 36 s (1 face) to 1.9 min (7 faces) on 16 vCPUs (AMD EPYC), summing to 3.3 min.", "r²SCAN relaxation in a fixed cell, 5 runs (cell with vacuum): from 20 s (20 atoms, 81 k-points, 4 steps) to 99 s (60 atoms, 24 k-points, 5 steps) on 16 vCPUs (AMD EPYC), summing to 3.6 min.", "r²SCAN single point, 6 runs: from 15 s (20 atoms, 169 k-points, cell with vacuum) to 77 s (60 atoms, 54 k-points, cell with vacuum) on 16 vCPUs, summing to 3.8 min.", "r²SCAN single point, 3 runs (5 atoms): from 10 s (2,535 k-points) to 25 s (2,457 k-points) on 4 vCPUs (AMD EPYC), summing to 58 s.", "Together these used 2.9 vCPU-hours.", "These runs were for 5 cuts of its faces together."]}}